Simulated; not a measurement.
{"defect": "a dangling bond on Si, backed by one Ge, one O and one Si", "passivant": "B in place of the Si", "place": "0.6 Å into the Si₀.₅Ge₀.₅ from interface 1, the upper (001) face of Si₀.₅Ge₀.₅ under SiO₂", "stack": "HfO₂/SiO₂ on Si₀.₅Ge₀.₅(001)", "series": ["one dangling bond's passivants (at H102, a dangling bond on Si, backed by one Ge, one O and one Si) in a stack of HfO₂/SiO₂ on Si₀.₅Ge₀.₅(001), by the passivant", "B in place of the X (X is the site's own atom), at the dangling bond that H102 leaves in a stack of HfO₂/SiO₂ on Si(001), and in stacks of the same bonding, by the channel's share of Ge"], "model": "The clean cell has 289 atoms and is 10.9 × 10.9 Å in the plane. It repeats 16 Å of Si₀.₅Ge₀.₅, 6 Å of amorphous SiO₂, 10 Å of amorphous HfO₂ and 6 Å of amorphous SiO₂, with no vacuum. The cell is a periodic stack of 16 Å of Si₀.₅Ge₀.₅(001), at Si's r²SCAN lattice in the plane, and 10 Å of amorphous HfO₂, of about 9.5 g/cm³, with 6 Å of amorphous SiO₂ between them on each side. The alloy is ordered, and its outermost plane on each face is all Si. The channel's two faces have 24 Si–O and 4 Si–H bonds, and 2 Si–Si between their own atoms. The film has just enough oxygen to close every shell. The learned potentials NEP89 and PET-MAD melted the film and cooled it over about 160 ps, with restraints that kept the faces' chosen bonds, the layers and a small dipole, and kept it from crystallising. It was chosen from several such quenches for a clean gap and a weak field in the channel, in r²SCAN, as HfO₂/SiO₂ on Si(001), whose elements were then changed. r²SCAN made and undid 12 defects in it, to let it settle, and relaxed its atoms and its period. A real interface has many local structures, and this is only one model.", "method": "Plane-wave PAW DFT in our DFT code, with waves that fade out about a cutoff of 510 eV and end at 561, the one k-point (¼, ¼, ¼) and 0.01 eV of Gaussian smearing. The meta-GGA r²SCAN and the screened hybrid HSE06 each relaxed all the atoms, at a fixed lattice. The learned potential PET-MAD, which knows no charge, relaxed 12 starts of the bare defect and 15 with the passivant, and proposed their forms. Rough neutral single points, and then the relaxed states' orbitals, suggested which charges could be stable with the Fermi level between about -1.6 and 2.5 eV on HSE06's scale below. No charge past ±4 was tried, nor past ±2 in a cell that differs from the clean one only by an O atom or an added H. r²SCAN relaxed the likeliest forms, and any that were built by rule, with the charge +1, 0 or −1 when bare and +2, +1, 0, −1 or −2 with the passivant. HSE06 relaxed the lowest of them, and further starts. Each charge's lowest state was then solved again with a free spin and a search for lower electronic states. A charge counts only if it stays at the defect, and its periodic images are removed by this study's own solution of Komsa and Pasquarello's model for layered dielectrics. The single points are only of the charges that HSE06 holds. So small a cell can't show a shallow level. A layer's band edges are calculated apart, in the same functional on a k-mesh, and lined up by the potential at its inner atoms. They are the bulk material's, and lack a thin layer's confinement, though a monolayer's are those of the lone sheet. A crystal's have r²SCAN's shift from spin–orbit coupling, which nothing else has, and a glass's lie in the tails of its bands. No energy has vibrations or temperature.", "known_errors": "Against 10 measured activation energies of H₂'s reaction with dangling bonds and of the H's loss, with zero-point terms, HSE06 was 0.35 eV off on average (16% of their size). That missed our marks, but beat predicting no change between like cases. The others' mean misses were: HISS 0.36 eV (17%), r²SCAN 0.39 eV (18%). At the Si and Ge of a channel, its barriers counted from H₂ in the gas were on average 0.33 eV too low (21%), and its energies to free an H atom 0.48 eV too high (18%). Some of the measured barriers count from H₂ dissolved in the oxide, which could move that first error by 0.1 eV (6%) either way. Those are all in Si, SiGe, SiC or SiO₂, and no other material's, passivant's or step's energy was checked. r²SCAN's anharmonic X–H stretches were on average 2.6% from 12 measured ones, some of them on free surfaces. That failed our check, as it did no better between like cases than predicting no change. Against 10 measured levels of dangling bonds at Si and SiC under SiO₂, HSE06 was 0.58 eV off on average (28% of the gap). That failed our check, as it did no better between like cases than predicting no change. On Si its +1/0 levels were on average 0.31 eV too low (28%), and its 0/−1 levels 0.13 eV too high (12%). On SiC those of a C adatom over a second-layer C, which may not be the measured centre, were 2.01 eV too high (62%). Against 46 measured levels of main-group defects in bulk crystals, placed in the middle of such stacks' channels, HSE06 gave a value for 43, and was 0.13 eV off on average (7% of the gap). That missed our marks, but beat predicting no change between like cases. Against 24 measured levels of transition metals placed likewise, HSE06 was 0.18 eV off on average (13% of the gap). That passed our check. Against 9 measured levels in insulators, which are less surely assigned, HSE06 gave a value for 7, and was 0.54 eV off on average (8% of the insulator's calculated gap), mostly too low. That missed our marks, but beat predicting no change between like cases. Against 36 measured valence offsets at insulators, HSE06 was 0.73 eV off on average (36% of their size), mostly too low. That missed our marks, but beat predicting no change between like cases. HSE06's isotropic hyperfine couplings were a median of 22% from 9 measured ones. That missed our marks, but beat predicting no change between like cases. This stack's HSE06 barrier for holes from amorphous HfO₂ into amorphous SiO₂, as a mean over its interfaces, is 0.54 eV (53%) under the median of 2 laboratories' measurements. This stack's HSE06 barrier for electrons from Si₀.₅Ge₀.₅ into amorphous SiO₂, as a mean over its interfaces, is 0.75 eV (24%) under one laboratory's measurement. A 4×4 k-mesh moved r²SCAN's formation energies of seven defects by up to 0.03 eV (about 1%) in a stack on Si that is 12 Å wide, and a Si vacancy's by 0.18 eV (about 5%) in one of 11 Å. The search for forms had one round unless the method says two, and it can miss a lower one, above all in a glass. After one round, a harder search put some charge over 0.1 eV lower in r²SCAN in 18 of 70 random defects, by 0.55 eV on average (19% of those formation energies) and up to 1.3. After two, a third round did so in 8 of 50 others, by 0.47 eV on average (23% of those formation energies) and up to 1.0. A state with fewer than two unpaired electrons had our DFT code's light search for lower electronic states, and its standard one lowered none of 180 such states. In 139 defects, VASP's r²SCAN levels on the same structures differed by 0.02 eV on average (0.8% of the first layer's HSE06 gap). In 73 cases drawn at random, a wider search from another seed found a passivated form over 0.1 eV lower in r²SCAN for 21, by up to 3.44 eV (74% of its binding energy). In 69 cases, VASP's r²SCAN binding energy on the same structures differed by 0.03 eV on average (0.5%).", "notes": ["Bare: At a level outside the gap of Si₀.₅Ge₀.₅, one of the two charges would in time give its carrier to those bands. It stays at the defect here, since this thin cell's gap is wider or its own atoms hold it.", "With the passivant: Other charges were tried only in r²SCAN, which gave none that HSE06 took up. This cell can't show a shallow level."], "conventions": "Edges, levels and orbitals count from each functional's own valence edge of Si₀.₅Ge₀.₅, where that layer comes nearest to the bare defect. A built-in field makes that edge vary with depth, which moves any energy that changes the charge. A binding energy is what it takes to remove the passivant, and a reaction energy is negative where passivation gives energy off. A solid element has its r²SCAN structure, a dense k-mesh, and no spin unless it's Cr, Mn, Fe, Co or Ni. An energy at an edge or at mid-gap has the Fermi level there in Si₀.₅Ge₀.₅, and each defect in its lowest held charge. Atoms keep their numbers in the clean stack, added ones follow those, and z runs across the layers. Each near atom is at its periodic image nearest the defect, so a bond may cross the cell's edge. An IAO charge is an atom's charge in our DFT code's intrinsic atomic orbitals.", "band_edges_eV": {"HSE06": {"Si₀.₅Ge₀.₅": {"valence": 0.0, "conduction": 0.74}, "amorphous SiO₂": {"valence": -4.49, "conduction": 2.98}, "amorphous HfO₂": {"valence": -3.71, "conduction": 1.85}}, "HISS": {"Si₀.₅Ge₀.₅": {"valence": 0.0, "conduction": 0.98}, "amorphous SiO₂": {"valence": -5.02, "conduction": 3.52}, "amorphous HfO₂": {"valence": -4.18, "conduction": 2.18}}, "TASK": {"Si₀.₅Ge₀.₅": {"valence": 0.0, "conduction": 0.72}, "amorphous SiO₂": {"valence": -4.26, "conduction": 4.24}, "amorphous HfO₂": {"valence": -3.42, "conduction": 1.9}}, "r²SCAN": {"Si₀.₅Ge₀.₅": {"valence": 0.0, "conduction": 0.42}, "amorphous SiO₂": {"valence": -3.86, "conduction": 2.5}, "amorphous HfO₂": {"valence": -3.15, "conduction": 1.29}}, "G₀W₀ from HSE06, in the bulk crystal, on HSE06's scale, with no like correction to the defect's levels": {"known_error": "G₀W₀'s edges aren't shown to be better than the hybrids'. It has no vertex terms or vibrations, its gap of Si is 1.41 eV, or 26% over the 1.12 measured at room temperature, and a start from r²SCAN made seven crystals' gaps 6 to 15% narrower.", "Si₀.₅Ge₀.₅": {"valence": -0.55, "conduction": 0.43}}}, "reaction_energy_at_mid-gap_eV": {"exchanging atoms with α-rhombohedral B and Si": {"HSE06": -0.38, "HISS": -0.31, "r²SCAN": -0.3}}, "effect on the gap of Si₀.₅Ge₀.₅": {"bare, it is neutral across the gap; with the passivant, it is neutral across the gap": ["HSE06", "r²SCAN"], "bare, it has a deep level in the gap; with the passivant, it is neutral across the gap": ["HISS"]}, "lowest_held_charges_as_the_Fermi_level_rises_through_that_gap": {"bare": {"HSE06": ["0"], "HISS": ["+1", "0"], "TASK": ["0"], "r²SCAN": ["0"]}, "passivated": {"HSE06": ["0"], "HISS": ["0"], "r²SCAN": ["0"]}}, "charge_transition_levels_eV": {"bare": {"+1/0": {"HSE06": -0.01, "HISS": 0.05, "TASK": -0.22, "r²SCAN": -0.26}, "0/−1": {"HSE06": 0.83, "HISS": 1.13, "TASK": 0.8, "r²SCAN": 0.6}}, "passivated": "No deep level was found."}, "agreement_of_the_functionals": {"all_give_the_reaction_with_the_elements_one_sign": true, "all_give_one_effect_on_the_gap": false}, "bare_at_mid-gap_in_HSE06": [{"charge": "0", "net_spin_moment_mu_B": 1, "atoms": [{"atom": "Si91", "bonds_angstrom": {"O97": 1.661, "Si88": 2.328, "Ge81": 2.351}, "bond_angles_degrees": [107.2, 107.5, 112.0], "iao_charge": 0.54, "iao_charge_in_the_clean_stack": 0.69}], "largest_move_of_a_host_atom_angstrom": {"within 5 Å": 0.07, "beyond": 0.04}, "hirshfeld_spins": {"Si91": 0.55}, "hyperfine_couplings_MHz": [{"atom": "Si91", "isotope": "Si-29", "isotropic": -494.7, "principal_values": [-626.2, -430.6, -427.4]}, {"atom": "Si88", "isotope": "Si-29", "isotropic": -34.6, "principal_values": [-48.7, -28.5, -26.6]}, {"atom": "O97", "isotope": "O-17", "isotropic": -26.0, "principal_values": [-39.0, -19.9, -19.2]}, {"atom": "Si80", "isotope": "Si-29", "isotropic": -27.0, "principal_values": [-33.9, -24.4, -22.8]}], "localised_orbitals": [{"eV": -0.42, "spin": "up", "filling": 1.0, "share_on_the_near_atoms": 0.74, "largest_shares": {"Si91": 0.37, "Ge81": 0.08, "Si88": 0.07}}], "included_correction_for_periodic_images_eV": 0.0}], "passivated_in_HSE06": [{"charge": "0", "net_spin_moment_mu_B": 0, "atoms": [{"atom": "B290", "bonds_angstrom": {"O97": 1.355, "Si88": 2.047, "Ge81": 2.079}, "bond_angles_degrees": [116.9, 118.8, 121.5], "iao_charge": 0.05}], "new_bonds_angstrom": {"Ge81–B290": 2.08, "Si88–B290": 2.05, "O97–B290": 1.35}, "largest_move_of_a_host_atom_angstrom": {"within 5 Å": 0.24, "beyond": 0.08}, "included_correction_for_periodic_images_eV": 0.0, "near_atoms_angstrom": {"B290": [0.0, 0.0, 0.0], "O97": [-0.78, -0.84, 0.73], "Si88": [-0.83, 1.72, -0.73], "Ge81": [1.75, -0.79, -0.8], "Si94": [-1.92, -2.02, 0.44], "Si80": [-2.28, 0.48, -2.14], "Ge73": [0.49, -2.32, -2.22], "O129": [-0.39, 0.95, 3.27], "Si96": [-2.29, 2.81, 0.81], "Ge70": [-0.96, -0.93, -3.54], "Si90": [2.91, -2.44, 0.41], "Ge85": [-3.66, -0.86, -0.68], "O272": [1.47, -0.99, 3.4], "Si75": [0.46, 3.16, -2.12], "Ge86": [-0.83, -3.72, -0.73], "Si76": [3.23, 0.52, -2.09], "Si217": [0.03, -0.46, 3.96]}}], "charges_tried_and_not_held_with_the_passivant": {"r²SCAN": {"+2": "a hole lay in the stack's own filled states, wholly or in part", "+1": "a hole lay in the stack's own filled states, wholly or in part", "−1": "an electron lay in the stack's own empty states, wholly or in part", "−2": "an electron lay in the stack's own empty states, wholly or in part"}}, "run_times": ["r²SCAN relaxation in our DFT code, 6 runs (288 to 289 atoms): 192 to 660 s each on 16 vCPUs (AMD EPYC, Intel Xeon).", "search of the defect's forms with the learned potential PET-MAD, 2 runs (288 atoms): 235 to 291 s each on 16 vCPUs (AMD EPYC, Intel Xeon).", "r²SCAN single point with a search for lower states in our DFT code, 4 runs (288 to 289 atoms): 232 to 658 s each on 32 vCPUs (AMD EPYC, Intel Xeon).", "r²SCAN rough single points on the proposed forms in our DFT code, 3 runs (288 atoms): 264 to 519 s each on 16 vCPUs (AMD EPYC, Intel Xeon).", "r²SCAN relaxation in our DFT code, 2 runs (288 atoms): 285 to 809 s each on 32 vCPUs (AMD EPYC, Intel Xeon).", "HSE06 relaxation in our DFT code, 4 runs (288 to 289 atoms): 28 to 46 s each on one H200.", "HSE06 single point with a search for lower states in our DFT code, 4 runs (288 to 289 atoms): 79 to 83 s each on one H200.", "HISS single point with a search for lower states in our DFT code, 4 runs (288 to 289 atoms): 82 to 107 s each on one H200.", "TASK single point with a search for lower states in our DFT code, 4 runs (288 to 289 atoms): 223 to 1,350 s each on 32 vCPUs (AMD EPYC, Intel Xeon).", "r²SCAN relaxation in our DFT code, 9 runs (288 atoms): 17 to 56 s each on one H100.", "r²SCAN single point with a search for lower states in our DFT code (288 atoms): 24 s on one H100.", "HSE06 relaxation in our DFT code (288 atoms): 28 s on one H100.", "HSE06 single point with a search for lower states in our DFT code (288 atoms): 85 s on one H100.", "HISS single point with a search for lower states in our DFT code (288 atoms): 126 s on one H100."]}